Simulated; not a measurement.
{"formula": "SrCaZrTiO6", "space_group": "F-43m", "property": "effective masses", "method": {"name": "r²SCAN without spin–orbit coupling or phonons, as the bare bands' conductivity masses, averaged over each edge's carriers at 300 K", "program": "The DFT code and BoltzTraP2 26.3.1", "known_error": "In our tests against HSE06 with spin–orbit coupling, r²SCAN's mean masses were 8% off for the electrons of 12 semiconductors and 13% off for the holes of nine, which were mostly too light."}, "notes": ["The distance to the next band is the least at one k-point, among the states within 0.1 eV of the edge.", "The remaining notes are on the crystal's structure and ground state.", "The gap in r²SCAN is typically 20 to 30% too narrow, by our tests."], "structure": {"cell": {"a": 8.005}, "sites": [["Sr", "4a", 0, 0, 0], ["Ca", "4b", 0.5, 0.5, 0.5], ["Zr", "4c", 0.25, 0.25, 0.25], ["Ti", "4d", 0.75, 0.75, 0.75], ["O", "24g", 0.5074, 0.25, 0.25]], "relaxed_in": "r²SCAN", "starting_structure": "a calculated one from the Materials Project"}, "values": {"electron_mass_mₑ": 0.73, "electron_density_of_states_mass_mₑ": 2.2, "effective_density_of_conduction_states_at_300_K_per_cm3": 8.4e+19, "conduction_bottom_at": "Γ", "distance_to_the_next_conduction_band_eV": 0.0, "hole_mass_mₑ": 1.9, "hole_density_of_states_mass_mₑ": 5.4, "effective_density_of_valence_states_at_300_K_per_cm3": 3.2e+20, "valence_top_at": "Γ", "distance_to_the_next_valence_band_eV": 0.0}, "ground_state": {"method": "r²SCAN", "program": "dft", "energy_above_hull_meV_per_atom": 86, "magnetic_order": "none"}, "notes_on_the_results": {"notes": ["Three bands meet at the conduction bottom, to within 5 meV.", "Three bands meet at the valence top, to within 5 meV."]}, "run_times": {"this_property": ["r²SCAN single point with band energies, 4 runs (10 atoms, 4×4×4 k-mesh): from 10 s (bands at 22 k-points) to 21 s (bands at 117 k-points) on 4 vCPUs (AMD EPYC), summing to 63 s.", "r²SCAN single point with band energies, 2 runs (10 atoms, 4×4×4 k-mesh, bands at 320 k-points): 9 to 18 s each on 16 vCPUs (AMD EPYC).", "BoltzTraP2, band interpolation and Boltzmann transport (10 atoms, 9 bands, 357 irreducible k-points): 14 s on 4 vCPUs (Intel Xeon).", "Together these used 12 vCPU-minutes."]}}